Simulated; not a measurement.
{"material": "amorphous In₂Zn₂O₅ on GaN", "family": "amorphous insulators on GaN and silicon carbide", "design": {"channel": "GaN", "host": "Zn", "guest": "In", "share": 0.5, "nitrogen": 0}, "what": "one periodic stack of amorphous In₂Zn₂O₅ and GaN(0001), with two interfaces", "formula": "Ga120In30Zn30H18N120O84", "method": "Quenched from the melt with the learned potential PET-MAD, and partly relaxed in r²SCAN with the channel's inner planes held. The barriers use this stack's line-up, HSE06 edges for the channel, and dielectric-dependent PBE0 edges for the vibrating glass. The channel is two mirrored halves, whose backs are capped with hydrogen and face each other across a gap.", "check_against_measurements": {"summary": "Barriers for holes were compared with 18 photoemission values from three groups, mostly of simple oxides on GaN. A change of insulator within one group's values was 0.63 eV off, against 1.03 eV for predicting no change, but among the metal oxides alone it was hardly better than predicting no change. Barriers for electrons failed the same check (1.6 eV off, no better than no change), and oxynitrides, the interface's own dipole and the other properties are unchecked.", "properties": {"barrier for holes": {"bar": "missed, with an error in a change of 0.63 eV, where 0.5 was allowed and predicting no change gives 1.03", "least_change_taken_as_resolved": "0.65 eV"}}, "failed": {"barrier for electrons": "an error in a change of 1.63 eV, against a bar of 0.50 and 1.60 for predicting no change"}}, "known_limit": "Against 12 measured cases on GaN and SiC, ten of this method's conduction edges were within about 0.8 eV, as often high as low. MgO's was about 3 eV too low, and that of an oxide of Al and Ti 1.5 eV too high. So a change in the barrier for electrons between insulators was no better than predicting none.", "caveats": ["By our own rule, a cell is partly crystallised if its cations' strongest Bragg peak is over half a perfect crystal's. Glassy ones have 0.15 to 0.4 of it, and some lie between.", "The hybrid's gaps of these glasses can miss those of real films by about 2 eV either way. Silica's is 9.9 eV against a measured 8.9 (Afanas'ev and Stesmans, 2000), and MgO's barriers on GaN are 2.3 eV for holes and 0.1 for electrons, against a measured 1.2 and 2.8 (Supardan and colleagues, 2019)."], "against_photoemission": "This very pair wasn't compared. In the check's ZnO on GaN, the barrier for holes is 0.71 eV below one group's measured value. This design may miss by another amount.", "quench_ps": 14.1, "partly_crystallised": false, "strongest_bragg_peak_of_the_cations": 0.193, "barriers_ev": {"electrons": -2.113, "holes": 1.394}, "r2scan_gap_at_one_k_point_ev": 0.279, "largest_force_left_ev_angstrom": 0.105, "structure_from_learned_potential": {"lattice_angstrom": [[9.567, 5.524, 0.0], [-9.567, 5.524, 0.0], [0.0, 0.0, 49.171]], "sites_fractional": [["Ga", 0.0, 0.4964, 0.5699], ["Ga", 0.1665, 0.8321, 0.5722], ["Ga", 0.9989, 0.9941, 0.5709], ["Ga", 0.1633, 0.327, 0.5699], ["Ga", 0.3319, 0.6616, 0.5702], ["Ga", 0.3333, 0.165, 0.5704], ["Ga", 0.5015, 0.4987, 0.5703], ["Ga", 0.6649, 0.8336, 0.5703], ["Ga", 0.4992, 0.9997, 0.5706], ["Ga", 0.6673, 0.3335, 0.5692], ["Ga", 0.8378, 0.6647, 0.5703], ["Ga", 0.8311, 0.1615, 0.5705], ["N", 0.1674, 0.6651, 0.5578], ["N", 0.3323, 0.9981, 0.5578], ["N", 0.1644, 0.1617, 0.5574], ["N", 0.3324, 0.4953, 0.5577], ["N", 0.4973, 0.8303, 0.5575], ["N", 0.4994, 0.3328, 0.557], ["N", 0.6681, 0.6666, 0.558], ["N", 0.833, 0.9963, 0.5575], ["N", 0.6666, 0.1651, 0.5571], ["N", 0.8352, 0.4984, 0.5567], ["N", 0.0016, 0.831, 0.5572], ["N", 0.9981, 0.3285, 0.5572], ["Ga", 0.1668, 0.6671, 0.5182], ["Ga", 0.3329, 0.9994, 0.5182], ["Ga", 0.1662, 0.1657, 0.518], ["Ga", 0.3333, 0.4994, 0.5179], ["Ga", 0.4997, 0.8331, 0.5179], ["Ga", 0.4997, 0.3332, 0.5177], ["Ga", 0.6671, 0.6668, 0.5182], ["Ga", 0.8337, 0.9996, 0.518], ["Ga", 0.6667, 0.1663, 0.5178], ["Ga", 0.8337, 0.5, 0.5176], ["Ga", 0.0006, 0.8332, 0.518], ["Ga", 0.9995, 0.3326, 0.5178], ["N", 0.0, 0.5, 0.5048], ["N", 0.1667, 0.8333, 0.5048], ["N", 0.0, 0.0, 0.5048], ["N", 0.1667, 0.3333, 0.5048], ["N", 0.3333, 0.6667, 0.5048], ["N", 0.3333, 0.1667, 0.5048], ["N", 0.5, 0.5, 0.5048], ["N", 0.6667, 0.8333, 0.5048], ["N", 0.5, 0.0, 0.5048], ["N", 0.6667, 0.3333, 0.5048], ["N", 0.8333, 0.6667, 0.5048], ["N", 0.8333, 0.1667, 0.5048], ["Ga", 0.0, 0.5, 0.465], ["Ga", 0.1667, 0.8333, 0.465], ["Ga", 0.0, 0.0, 0.465], ["Ga", 0.1667, 0.3333, 0.465], ["Ga", 0.3333, 0.6667, 0.465], ["Ga", 0.3333, 0.1667, 0.465], ["Ga", 0.5, 0.5, 0.465], ["Ga", 0.6667, 0.8333, 0.465], ["Ga", 0.5, 0.0, 0.465], ["Ga", 0.6667, 0.3333, 0.465], ["Ga", 0.8333, 0.6667, 0.465], ["Ga", 0.8333, 0.1667, 0.465], ["N", 0.1667, 0.6667, 0.452], ["N", 0.3333, 1.0, 0.452], ["N", 0.1667, 0.1667, 0.452], ["N", 0.3333, 0.5, 0.452], ["N", 0.5, 0.8333, 0.452], ["N", 0.5, 0.3333, 0.452], ["N", 0.6667, 0.6667, 0.452], ["N", 0.8333, 1.0, 0.452], ["N", 0.6667, 0.1667, 0.452], ["N", 0.8333, 0.5, 0.452], ["N", 0.0, 0.8333, 0.452], ["N", 1.0, 0.3333, 0.452], ["Ga", 0.1667, 0.6667, 0.4122], ["Ga", 0.3333, 1.0, 0.4122], ["Ga", 0.1667, 0.1667, 0.4122], ["Ga", 0.3333, 0.5, 0.4122], ["Ga", 0.5, 0.8333, 0.4122], ["Ga", 0.5, 0.3333, 0.4122], ["Ga", 0.6667, 0.6667, 0.4122], ["Ga", 0.8333, 1.0, 0.4122], ["Ga", 0.6667, 0.1667, 0.4122], ["Ga", 0.8333, 0.5, 0.4122], ["Ga", 0.0, 0.8333, 0.4122], ["Ga", 1.0, 0.3333, 0.4122], ["N", 0.0, 0.5, 0.3991], ["N", 0.1667, 0.8333, 0.3991], ["N", 0.0, 0.0, 0.3991], ["N", 0.1667, 0.3333, 0.3991], ["N", 0.3333, 0.6667, 0.3991], ["N", 0.3333, 0.1667, 0.3991], ["N", 0.5, 0.5, 0.3991], ["N", 0.6667, 0.8333, 0.3991], ["N", 0.5, 0.0, 0.3991], ["N", 0.6667, 0.3333, 0.3991], ["N", 0.8333, 0.6667, 0.3991], ["N", 0.8333, 0.1667, 0.3991], ["Ga", 0.0, 0.5, 0.3593], ["Ga", 0.1667, 0.8333, 0.3593], ["Ga", 0.0, 0.0, 0.3593], ["Ga", 0.1667, 0.3333, 0.3593], ["Ga", 0.3333, 0.6667, 0.3593], ["Ga", 0.3333, 0.1667, 0.3593], ["Ga", 0.5, 0.5, 0.3593], ["Ga", 0.6667, 0.8333, 0.3593], ["Ga", 0.5, 0.0, 0.3593], ["Ga", 0.6667, 0.3333, 0.3593], ["Ga", 0.8333, 0.6667, 0.3593], ["Ga", 0.8333, 0.1667, 0.3593], ["N", 0.1667, 0.6667, 0.3463], ["N", 0.3333, 1.0, 0.3463], ["N", 0.1667, 0.1667, 0.3463], ["N", 0.3333, 0.5, 0.3463], ["N", 0.5, 0.8333, 0.3463], ["N", 0.5, 0.3333, 0.3463], ["N", 0.6667, 0.6667, 0.3463], ["N", 0.8333, 1.0, 0.3463], ["N", 0.6667, 0.1667, 0.3463], ["N", 0.8333, 0.5, 0.3463], ["N", 0.0, 0.8333, 0.3463], ["N", 1.0, 0.3333, 0.3463], ["H", 0.3333, 1.0, 0.3256], ["H", 0.1667, 0.1667, 0.3256], ["H", 0.3333, 0.5, 0.3256], ["H", 0.5, 0.8333, 0.3256], ["H", 0.6667, 0.6667, 0.3256], ["H", 0.6667, 0.1667, 0.3256], ["H", 0.8333, 0.5, 0.3256], ["H", 0.0, 0.8333, 0.3256], ["H", 1.0, 0.3333, 0.3256], ["Ga", 0.0014, 0.5008, 0.9991], ["Ga", 0.1712, 0.8377, 0.0001], ["Ga", 0.0034, 0.0036, 0.9981], ["Ga", 0.1687, 0.3367, 0.9993], ["Ga", 0.3373, 0.673, 0.9989], ["Ga", 0.333, 0.17, 0.9989], ["Ga", 0.5022, 0.5034, 0.9987], ["Ga", 0.6703, 0.8366, 0.0001], ["Ga", 0.5032, 0.0046, 0.0035], ["Ga", 0.6659, 0.3353, 0.9995], ["Ga", 0.8353, 0.6694, 0.9986], ["Ga", 0.8326, 0.167, 0.9989], ["N", 0.1686, 0.6681, 0.0124], ["N", 0.3333, 0.0048, 0.0138], ["N", 0.1678, 0.1697, 0.0125], ["N", 0.3354, 0.5044, 0.0122], ["N", 0.5027, 0.8345, 0.0138], ["N", 0.4993, 0.3357, 0.0126], ["N", 0.6689, 0.668, 0.0125], ["N", 0.8368, 0.0034, 0.0128], ["N", 0.6719, 0.173, 0.0139], ["N", 0.8351, 0.5032, 0.0125], ["N", 0.0024, 0.8366, 0.0124], ["N", 0.0012, 0.3351, 0.0125], ["Ga", 0.167, 0.6666, 0.0522], ["Ga", 0.3326, 0.0008, 0.0529], ["Ga", 0.1667, 0.1667, 0.0521], ["Ga", 0.3337, 0.5006, 0.052], ["Ga", 0.5003, 0.8325, 0.0529], ["Ga", 0.4998, 0.3334, 0.0522], ["Ga", 0.6671, 0.6665, 0.0522], ["Ga", 0.8343, 0.0008, 0.0522], ["Ga", 0.6686, 0.1685, 0.053], ["Ga", 0.8337, 0.5006, 0.0521], ["Ga", 0.0, 0.8339, 0.052], ["Ga", 0.0001, 0.3335, 0.0521], ["N", 0.0, 0.5, 0.0658], ["N", 0.1667, 0.8333, 0.0658], ["N", 0.0, 0.0, 0.0658], ["N", 0.1667, 0.3333, 0.0658], ["N", 0.3333, 0.6667, 0.0658], ["N", 0.3333, 0.1667, 0.0658], ["N", 0.5, 0.5, 0.0658], ["N", 0.6667, 0.8333, 0.0658], ["N", 0.5, 0.0, 0.0658], ["N", 0.6667, 0.3333, 0.0658], ["N", 0.8333, 0.6667, 0.0658], ["N", 0.8333, 0.1667, 0.0658], ["Ga", 0.0, 0.5, 0.1056], ["Ga", 0.1667, 0.8333, 0.1056], ["Ga", 0.0, 0.0, 0.1056], ["Ga", 0.1667, 0.3333, 0.1056], ["Ga", 0.3333, 0.6667, 0.1056], ["Ga", 0.3333, 0.1667, 0.1056], ["Ga", 0.5, 0.5, 0.1056], ["Ga", 0.6667, 0.8333, 0.1056], ["Ga", 0.5, 0.0, 0.1056], ["Ga", 0.6667, 0.3333, 0.1056], ["Ga", 0.8333, 0.6667, 0.1056], ["Ga", 0.8333, 0.1667, 0.1056], ["N", 0.1667, 0.6667, 0.1187], ["N", 0.3333, 1.0, 0.1187], ["N", 0.1667, 0.1667, 0.1187], ["N", 0.3333, 0.5, 0.1187], ["N", 0.5, 0.8333, 0.1187], ["N", 0.5, 0.3333, 0.1187], ["N", 0.6667, 0.6667, 0.1187], ["N", 0.8333, 1.0, 0.1187], ["N", 0.6667, 0.1667, 0.1187], ["N", 0.8333, 0.5, 0.1187], ["N", 0.0, 0.8333, 0.1187], ["N", 1.0, 0.3333, 0.1187], ["Ga", 0.1667, 0.6667, 0.1585], ["Ga", 0.3333, 1.0, 0.1585], ["Ga", 0.1667, 0.1667, 0.1585], ["Ga", 0.3333, 0.5, 0.1585], ["Ga", 0.5, 0.8333, 0.1585], ["Ga", 0.5, 0.3333, 0.1585], ["Ga", 0.6667, 0.6667, 0.1585], ["Ga", 0.8333, 1.0, 0.1585], ["Ga", 0.6667, 0.1667, 0.1585], ["Ga", 0.8333, 0.5, 0.1585], ["Ga", 0.0, 0.8333, 0.1585], ["Ga", 1.0, 0.3333, 0.1585], ["N", 0.0, 0.5, 0.1715], ["N", 0.1667, 0.8333, 0.1715], ["N", 0.0, 0.0, 0.1715], ["N", 0.1667, 0.3333, 0.1715], ["N", 0.3333, 0.6667, 0.1715], ["N", 0.3333, 0.1667, 0.1715], ["N", 0.5, 0.5, 0.1715], ["N", 0.6667, 0.8333, 0.1715], ["N", 0.5, 0.0, 0.1715], ["N", 0.6667, 0.3333, 0.1715], ["N", 0.8333, 0.6667, 0.1715], ["N", 0.8333, 0.1667, 0.1715], ["Ga", 0.0, 0.5, 0.2113], ["Ga", 0.1667, 0.8333, 0.2113], ["Ga", 0.0, 0.0, 0.2113], ["Ga", 0.1667, 0.3333, 0.2113], ["Ga", 0.3333, 0.6667, 0.2113], ["Ga", 0.3333, 0.1667, 0.2113], ["Ga", 0.5, 0.5, 0.2113], ["Ga", 0.6667, 0.8333, 0.2113], ["Ga", 0.5, 0.0, 0.2113], ["Ga", 0.6667, 0.3333, 0.2113], ["Ga", 0.8333, 0.6667, 0.2113], ["Ga", 0.8333, 0.1667, 0.2113], ["N", 0.1667, 0.6667, 0.2243], ["N", 0.3333, 1.0, 0.2243], ["N", 0.1667, 0.1667, 0.2243], ["N", 0.3333, 0.5, 0.2243], ["N", 0.5, 0.8333, 0.2243], ["N", 0.5, 0.3333, 0.2243], ["N", 0.6667, 0.6667, 0.2243], ["N", 0.8333, 1.0, 0.2243], ["N", 0.6667, 0.1667, 0.2243], ["N", 0.8333, 0.5, 0.2243], ["N", 0.0, 0.8333, 0.2243], ["N", 1.0, 0.3333, 0.2243], ["H", 0.3333, 1.0, 0.245], ["H", 0.1667, 0.1667, 0.245], ["H", 0.3333, 0.5, 0.245], ["H", 0.5, 0.8333, 0.245], ["H", 0.6667, 0.6667, 0.245], ["H", 0.6667, 0.1667, 0.245], ["H", 0.8333, 0.5, 0.245], ["H", 0.0, 0.8333, 0.245], ["H", 1.0, 0.3333, 0.245], ["O", 0.1901, 0.8118, 0.7554], ["O", 0.3521, 0.4398, 0.7326], ["O", 0.5367, 0.3214, 0.71], ["O", 0.612, 0.7665, 0.8542], ["O", 0.8157, 0.3189, 0.649], ["Zn", 0.7254, 0.4569, 0.8283], ["Zn", 0.8374, 0.8478, 0.946], ["O", 0.301, 0.7949, 0.8652], ["O", 0.0744, 0.1853, 0.9105], ["O", 0.5174, 0.1616, 0.6539], ["O", 0.3361, 0.1801, 0.6074], ["Zn", 0.6849, 0.6791, 0.6208], ["Zn", 0.6837, 0.3996, 0.7438], ["O", 0.6642, 0.3411, 0.9623], ["O", 0.4085, 0.3089, 0.911], ["Zn", 0.8574, 0.9062, 0.7231], ["O", 0.9948, 0.1806, 0.7567], ["In", 0.8799, 0.0245, 0.7883], ["Zn", 0.4457, 0.3144, 0.796], ["Zn", 0.9379, 0.4685, 0.7907], ["O", 0.6057, 0.5084, 0.8059], ["O", 0.3335, 0.5909, 0.8375], ["O", 0.6671, 0.3377, 0.6064], ["O", 0.7998, 0.7982, 0.6521], ["O", 0.3593, 0.8031, 0.6567], ["In", 0.738, 0.9186, 0.8824], ["Zn", 0.2238, 0.1605, 0.9277], ["In", 0.5643, 0.6805, 0.817], ["Zn", 0.8369, 0.979, 0.6287], ["Zn", 0.326, 0.9298, 0.8927], ["O", 0.3351, 0.3371, 0.652], ["O", 0.4858, 0.5959, 0.6864], ["In", 0.6729, 0.2886, 0.6825], ["In", 0.8492, 0.2213, 0.7347], ["O", 0.7666, 0.8025, 0.7984], ["O", 0.4816, 0.0037, 0.9171], ["Zn", 0.1338, 0.9491, 0.7621], ["O", 0.674, 0.808, 0.7358], ["O", 0.4741, 0.9717, 0.7996], ["Zn", 0.3246, 0.474, 0.625], ["Zn", 0.741, 0.6427, 0.777], ["In", 0.4868, 0.6386, 0.7425], ["O", 0.1623, 0.5016, 0.6573], ["O", 0.2671, 0.3156, 0.7925], ["O", 0.1576, 0.9792, 0.6576], ["O", 0.0642, 0.9401, 0.8489], ["O", 0.9304, 0.6046, 0.8414], ["O", 0.2913, 0.5284, 0.9023], ["Zn", 0.9959, 0.1774, 0.9466], ["O", 0.9957, 0.9806, 0.6084], ["In", 0.5273, 0.8695, 0.9439], ["O", 0.0524, 0.9811, 0.7932], ["In", 0.2684, 0.7976, 0.7162], ["In", 0.5049, 0.3284, 0.6313], ["Zn", 0.345, 0.9856, 0.6589], ["O", 0.273, 0.1217, 0.749], ["O", 0.334, 0.6501, 0.6087], ["In", 0.3852, 0.3714, 0.6941], ["O", 0.3374, 0.1689, 0.9607], ["O", 0.5114, 0.0017, 0.6077], ["In", 0.3339, 0.5047, 0.9425], ["O", 0.4956, 0.4959, 0.9611], ["Zn", 0.671, 0.6393, 0.673], ["In", 0.1466, 0.6219, 0.8402], ["Zn", 0.2599, 0.4739, 0.8046], ["O", 0.4277, 0.6503, 0.7841], ["O", 0.8535, 0.8635, 0.9055], ["Zn", 0.9938, 0.8115, 0.6351], ["In", 0.0286, 0.8782, 0.8892], ["In", 0.9892, 0.3185, 0.6312], ["O", 0.8503, 0.6901, 0.9609], ["Zn", 0.9928, 0.5095, 0.6808], ["O", 0.2093, 0.9872, 0.9105], ["O", 0.1355, 0.5486, 0.7976], ["O", 0.8575, 0.3621, 0.704], ["In", 0.3648, 0.984, 0.8331], ["In", 0.6339, 0.1581, 0.8929], ["Zn", 0.6151, 0.947, 0.7356], ["In", 0.2006, 0.2595, 0.7509], ["O", 0.0223, 0.4224, 0.8623], ["O", 0.7261, 0.055, 0.7687], ["In", 0.164, 0.6648, 0.6304], ["O", 0.7986, 0.3343, 0.9085], ["O", 0.6789, 0.8441, 0.9628], ["Zn", 0.8812, 0.2429, 0.8421], ["In", 0.3135, 0.7693, 0.783], ["Zn", 0.6639, 0.17, 0.6244], ["In", 0.4176, 0.6911, 0.8758], ["O", 0.5027, 0.0073, 0.9672], ["O", 0.2548, 0.293, 0.8572], ["O", 0.5585, 0.809, 0.9059], ["O", 0.966, 0.153, 0.8223], ["In", 0.9675, 0.6687, 0.7404], ["Zn", 0.8207, 0.3323, 0.948], ["In", 0.0162, 0.6795, 0.9442], ["Zn", 0.4864, 0.8347, 0.6236], ["O", 0.9219, 0.6453, 0.7839], ["Zn", 0.3499, 0.0079, 0.9483], ["O", 0.7887, 0.319, 0.8169], ["Zn", 0.3504, 0.6337, 0.6716], ["O", 0.9949, 0.6779, 0.9018], ["O", 0.3562, 0.6837, 0.9609], ["In", 0.4457, 0.1332, 0.7327], ["O", 0.0112, 0.8777, 0.7257], ["O", 0.8232, 0.3581, 0.7606], ["O", 0.3639, 0.1722, 0.8247], ["O", 0.5084, 0.5096, 0.6088], ["O", 0.7502, 0.5932, 0.7392], ["O", 0.837, 0.6568, 0.6076], ["O", 0.993, 0.4996, 0.9611], ["O", 0.1864, 0.8397, 0.9625], ["Zn", 0.0016, 0.1523, 0.6883], ["In", 0.1658, 0.1414, 0.6322], ["Zn", 0.5139, 0.3434, 0.9448], ["O", 0.0039, 0.0136, 0.9606], ["O", 0.3207, 0.9878, 0.7008], ["O", 0.6149, 0.1116, 0.7219], ["O", 0.6642, 0.4692, 0.6594], ["O", 0.8373, 0.1777, 0.9613], ["O", 0.9908, 0.6394, 0.6537], ["O", 0.1572, 0.8232, 0.6092], ["In", 0.6514, 0.1693, 0.7887], ["O", 0.1706, 0.3373, 0.9617], ["In", 0.143, 0.3465, 0.8837], ["O", 0.8394, 0.0588, 0.7086], ["Zn", 0.83, 0.4969, 0.6305], ["O", 0.1965, 0.8076, 0.8151], ["Zn", 0.1496, 0.0059, 0.6978], ["In", 0.8694, 0.4933, 0.8805], ["O", 0.4155, 0.7856, 0.7389], ["O", 0.8253, 0.1466, 0.608], ["In", 0.9917, 0.7931, 0.8171], ["O", 0.6562, 0.396, 0.8646], ["O", 0.7548, 0.1021, 0.8686], ["O", 0.0807, 0.6245, 0.7126], ["O", 0.4551, 0.0996, 0.8684], ["In", 0.4329, 0.2823, 0.8701], ["O", 0.1593, 0.3201, 0.6078], ["O", 0.9889, 0.1447, 0.6505], ["O", 0.1786, 0.1987, 0.7035], ["O", 0.5444, 0.2598, 0.7696], ["O", 0.6566, 0.8346, 0.6087], ["In", 0.1541, 0.1439, 0.8262], ["O", 0.003, 0.4885, 0.6072]]}, "structure_after_r2scan": {"lattice_angstrom": [[9.567, 5.524, 0.0], [-9.567, 5.524, 0.0], [0.0, 0.0, 49.171]], "sites_fractional": [["Ga", 0.0003, 0.4978, 0.5701], ["Ga", 0.1662, 0.832, 0.5718], ["Ga", 0.9988, 0.9945, 0.5709], ["Ga", 0.1631, 0.3276, 0.5699], ["Ga", 0.3316, 0.6629, 0.5696], ["Ga", 0.3329, 0.1651, 0.5702], ["Ga", 0.4999, 0.5002, 0.5705], ["Ga", 0.6648, 0.8351, 0.5702], ["Ga", 0.4966, 0.9983, 0.5699], ["Ga", 0.668, 0.3348, 0.5697], ["Ga", 0.8368, 0.6657, 0.5702], ["Ga", 0.83, 0.1635, 0.5712], ["N", 0.1665, 0.6652, 0.5576], ["N", 0.3309, 0.9984, 0.5575], ["N", 0.1642, 0.1623, 0.5575], ["N", 0.3316, 0.4957, 0.5577], ["N", 0.4977, 0.831, 0.5572], ["N", 0.5004, 0.3343, 0.5576], ["N", 0.6674, 0.6676, 0.5582], ["N", 0.8334, 0.9992, 0.558], ["N", 0.6656, 0.166, 0.5575], ["N", 0.8349, 0.4992, 0.5571], ["N", 0.0009, 0.8316, 0.5573], ["N", 0.9972, 0.3292, 0.5577], ["Ga", 0.1666, 0.667, 0.5179], ["Ga", 0.3326, 0.9995, 0.5179], ["Ga", 0.1662, 0.1658, 0.5179], ["Ga", 0.3331, 0.4994, 0.5178], ["Ga", 0.4998, 0.8332, 0.5176], ["Ga", 0.5, 0.3335, 0.5178], ["Ga", 0.667, 0.667, 0.5181], ["Ga", 0.8338, 0.0002, 0.5181], ["Ga", 0.6668, 0.1666, 0.5178], ["Ga", 0.8338, 0.5001, 0.5176], ["Ga", 0.0006, 0.8334, 0.5179], ["Ga", 0.9994, 0.3327, 0.5179], ["N", 0.0, 0.5, 0.5048], ["N", 0.1667, 0.8333, 0.5048], ["N", 0.0, 0.0, 0.5048], ["N", 0.1667, 0.3333, 0.5048], ["N", 0.3333, 0.6667, 0.5048], ["N", 0.3333, 0.1667, 0.5048], ["N", 0.5, 0.5, 0.5048], ["N", 0.6667, 0.8333, 0.5048], ["N", 0.5, 0.0, 0.5048], ["N", 0.6667, 0.3333, 0.5048], ["N", 0.8333, 0.6667, 0.5048], ["N", 0.8333, 0.1667, 0.5048], ["Ga", 0.0, 0.5, 0.465], ["Ga", 0.1667, 0.8333, 0.465], ["Ga", 0.0, 0.0, 0.465], ["Ga", 0.1667, 0.3333, 0.465], ["Ga", 0.3333, 0.6667, 0.465], ["Ga", 0.3333, 0.1667, 0.465], ["Ga", 0.5, 0.5, 0.465], ["Ga", 0.6667, 0.8333, 0.465], ["Ga", 0.5, 0.0, 0.465], ["Ga", 0.6667, 0.3333, 0.465], ["Ga", 0.8333, 0.6667, 0.465], ["Ga", 0.8333, 0.1667, 0.465], ["N", 0.1667, 0.6667, 0.452], ["N", 0.3333, 1.0, 0.452], ["N", 0.1667, 0.1667, 0.452], ["N", 0.3333, 0.5, 0.452], ["N", 0.5, 0.8333, 0.452], ["N", 0.5, 0.3333, 0.452], ["N", 0.6667, 0.6667, 0.452], ["N", 0.8333, 1.0, 0.452], ["N", 0.6667, 0.1667, 0.452], ["N", 0.8333, 0.5, 0.452], ["N", 0.0, 0.8333, 0.452], ["N", 1.0, 0.3333, 0.452], ["Ga", 0.1667, 0.6667, 0.4122], ["Ga", 0.3333, 1.0, 0.4122], ["Ga", 0.1667, 0.1667, 0.4122], ["Ga", 0.3333, 0.5, 0.4122], ["Ga", 0.5, 0.8333, 0.4122], ["Ga", 0.5, 0.3333, 0.4122], ["Ga", 0.6667, 0.6667, 0.4122], ["Ga", 0.8333, 1.0, 0.4122], ["Ga", 0.6667, 0.1667, 0.4122], ["Ga", 0.8333, 0.5, 0.4122], ["Ga", 0.0, 0.8333, 0.4122], ["Ga", 1.0, 0.3333, 0.4122], ["N", 0.0, 0.5, 0.3991], ["N", 0.1667, 0.8333, 0.3991], ["N", 0.0, 0.0, 0.3991], ["N", 0.1667, 0.3333, 0.3991], ["N", 0.3333, 0.6667, 0.3991], ["N", 0.3333, 0.1667, 0.3991], ["N", 0.5, 0.5, 0.3991], ["N", 0.6667, 0.8333, 0.3991], ["N", 0.5, 0.0, 0.3991], ["N", 0.6667, 0.3333, 0.3991], ["N", 0.8333, 0.6667, 0.3991], ["N", 0.8333, 0.1667, 0.3991], ["Ga", 0.0, 0.5, 0.3593], ["Ga", 0.1667, 0.8333, 0.3593], ["Ga", 0.0, 0.0, 0.3593], ["Ga", 0.1667, 0.3333, 0.3593], ["Ga", 0.3333, 0.6667, 0.3593], ["Ga", 0.3333, 0.1667, 0.3593], ["Ga", 0.5, 0.5, 0.3593], ["Ga", 0.6667, 0.8333, 0.3593], ["Ga", 0.5, 0.0, 0.3593], ["Ga", 0.6667, 0.3333, 0.3593], ["Ga", 0.8333, 0.6667, 0.3593], ["Ga", 0.8333, 0.1667, 0.3593], ["N", 0.1667, 0.6667, 0.3463], ["N", 0.3333, 1.0, 0.3463], ["N", 0.1667, 0.1667, 0.3463], ["N", 0.3333, 0.5, 0.3463], ["N", 0.5, 0.8333, 0.3463], ["N", 0.5, 0.3333, 0.3463], ["N", 0.6667, 0.6667, 0.3463], ["N", 0.8333, 1.0, 0.3463], ["N", 0.6667, 0.1667, 0.3463], ["N", 0.8333, 0.5, 0.3463], ["N", 0.0, 0.8333, 0.3463], ["N", 1.0, 0.3333, 0.3463], ["H", 0.3333, 1.0, 0.3256], ["H", 0.1667, 0.1667, 0.3256], ["H", 0.3333, 0.5, 0.3256], ["H", 0.5, 0.8333, 0.3256], ["H", 0.6667, 0.6667, 0.3256], ["H", 0.6667, 0.1667, 0.3256], ["H", 0.8333, 0.5, 0.3256], ["H", 0.0, 0.8333, 0.3256], ["H", 1.0, 0.3333, 0.3256], ["Ga", 0.0003, 0.4996, 0.9995], ["Ga", 0.1703, 0.8364, 0.0006], ["Ga", 0.0033, 0.0029, 0.9986], ["Ga", 0.1674, 0.335, 0.9998], ["Ga", 0.3363, 0.6715, 0.9993], ["Ga", 0.3321, 0.1681, 0.9999], ["Ga", 0.5008, 0.5023, 0.9992], ["Ga", 0.6694, 0.836, 0.0004], ["Ga", 0.5026, 0.0037, 0.0039], ["Ga", 0.6645, 0.3349, 0.9999], ["Ga", 0.8345, 0.6689, 0.9991], ["Ga", 0.8314, 0.1664, 0.9998], ["N", 0.1677, 0.6669, 0.0126], ["N", 0.3329, 0.0033, 0.0141], ["N", 0.1669, 0.1686, 0.0128], ["N", 0.3342, 0.5031, 0.0124], ["N", 0.5022, 0.8336, 0.0139], ["N", 0.4983, 0.3349, 0.0129], ["N", 0.6679, 0.6674, 0.0125], ["N", 0.8367, 0.0025, 0.0129], ["N", 0.6705, 0.1726, 0.0141], ["N", 0.8342, 0.5024, 0.0126], ["N", 0.002, 0.8361, 0.0126], ["N", 0.0005, 0.3342, 0.0127], ["Ga", 0.1668, 0.6664, 0.0524], ["Ga", 0.3325, 0.0006, 0.0532], ["Ga", 0.1664, 0.1666, 0.0524], ["Ga", 0.3335, 0.5004, 0.0522], ["Ga", 0.5002, 0.8324, 0.0531], ["Ga", 0.4998, 0.3335, 0.0525], ["Ga", 0.667, 0.6665, 0.0523], ["Ga", 0.8342, 0.0006, 0.0524], ["Ga", 0.6683, 0.1684, 0.0532], ["Ga", 0.8336, 0.5006, 0.0523], ["Ga", 0.0, 0.834, 0.0523], ["Ga", 0.0001, 0.3335, 0.0524], ["N", 0.0, 0.5, 0.0658], ["N", 0.1667, 0.8333, 0.0658], ["N", 0.0, 0.0, 0.0658], ["N", 0.1667, 0.3333, 0.0658], ["N", 0.3333, 0.6667, 0.0658], ["N", 0.3333, 0.1667, 0.0658], ["N", 0.5, 0.5, 0.0658], ["N", 0.6667, 0.8333, 0.0658], ["N", 0.5, 0.0, 0.0658], ["N", 0.6667, 0.3333, 0.0658], ["N", 0.8333, 0.6667, 0.0658], ["N", 0.8333, 0.1667, 0.0658], ["Ga", 0.0, 0.5, 0.1056], ["Ga", 0.1667, 0.8333, 0.1056], ["Ga", 0.0, 0.0, 0.1056], ["Ga", 0.1667, 0.3333, 0.1056], ["Ga", 0.3333, 0.6667, 0.1056], ["Ga", 0.3333, 0.1667, 0.1056], ["Ga", 0.5, 0.5, 0.1056], ["Ga", 0.6667, 0.8333, 0.1056], ["Ga", 0.5, 0.0, 0.1056], ["Ga", 0.6667, 0.3333, 0.1056], ["Ga", 0.8333, 0.6667, 0.1056], ["Ga", 0.8333, 0.1667, 0.1056], ["N", 0.1667, 0.6667, 0.1187], ["N", 0.3333, 1.0, 0.1187], ["N", 0.1667, 0.1667, 0.1187], ["N", 0.3333, 0.5, 0.1187], ["N", 0.5, 0.8333, 0.1187], ["N", 0.5, 0.3333, 0.1187], ["N", 0.6667, 0.6667, 0.1187], ["N", 0.8333, 1.0, 0.1187], ["N", 0.6667, 0.1667, 0.1187], ["N", 0.8333, 0.5, 0.1187], ["N", 0.0, 0.8333, 0.1187], ["N", 1.0, 0.3333, 0.1187], ["Ga", 0.1667, 0.6667, 0.1585], ["Ga", 0.3333, 1.0, 0.1585], ["Ga", 0.1667, 0.1667, 0.1585], ["Ga", 0.3333, 0.5, 0.1585], ["Ga", 0.5, 0.8333, 0.1585], ["Ga", 0.5, 0.3333, 0.1585], ["Ga", 0.6667, 0.6667, 0.1585], ["Ga", 0.8333, 1.0, 0.1585], ["Ga", 0.6667, 0.1667, 0.1585], ["Ga", 0.8333, 0.5, 0.1585], ["Ga", 0.0, 0.8333, 0.1585], ["Ga", 1.0, 0.3333, 0.1585], ["N", 0.0, 0.5, 0.1715], ["N", 0.1667, 0.8333, 0.1715], ["N", 0.0, 0.0, 0.1715], ["N", 0.1667, 0.3333, 0.1715], ["N", 0.3333, 0.6667, 0.1715], ["N", 0.3333, 0.1667, 0.1715], ["N", 0.5, 0.5, 0.1715], ["N", 0.6667, 0.8333, 0.1715], ["N", 0.5, 0.0, 0.1715], ["N", 0.6667, 0.3333, 0.1715], ["N", 0.8333, 0.6667, 0.1715], ["N", 0.8333, 0.1667, 0.1715], ["Ga", 0.0, 0.5, 0.2113], ["Ga", 0.1667, 0.8333, 0.2113], ["Ga", 0.0, 0.0, 0.2113], ["Ga", 0.1667, 0.3333, 0.2113], ["Ga", 0.3333, 0.6667, 0.2113], ["Ga", 0.3333, 0.1667, 0.2113], ["Ga", 0.5, 0.5, 0.2113], ["Ga", 0.6667, 0.8333, 0.2113], ["Ga", 0.5, 0.0, 0.2113], ["Ga", 0.6667, 0.3333, 0.2113], ["Ga", 0.8333, 0.6667, 0.2113], ["Ga", 0.8333, 0.1667, 0.2113], ["N", 0.1667, 0.6667, 0.2243], ["N", 0.3333, 1.0, 0.2243], ["N", 0.1667, 0.1667, 0.2243], ["N", 0.3333, 0.5, 0.2243], ["N", 0.5, 0.8333, 0.2243], ["N", 0.5, 0.3333, 0.2243], ["N", 0.6667, 0.6667, 0.2243], ["N", 0.8333, 1.0, 0.2243], ["N", 0.6667, 0.1667, 0.2243], ["N", 0.8333, 0.5, 0.2243], ["N", 0.0, 0.8333, 0.2243], ["N", 1.0, 0.3333, 0.2243], ["H", 0.3333, 1.0, 0.245], ["H", 0.1667, 0.1667, 0.245], ["H", 0.3333, 0.5, 0.245], ["H", 0.5, 0.8333, 0.245], ["H", 0.6667, 0.6667, 0.245], ["H", 0.6667, 0.1667, 0.245], ["H", 0.8333, 0.5, 0.245], ["H", 0.0, 0.8333, 0.245], ["H", 1.0, 0.3333, 0.245], ["O", 0.1741, 0.7965, 0.756], ["O", 0.3247, 0.4225, 0.7329], ["O", 0.5048, 0.2994, 0.7069], ["O", 0.6, 0.7522, 0.8551], ["O", 0.8486, 0.3548, 0.6559], ["Zn", 0.7019, 0.4264, 0.8313], ["Zn", 0.8356, 0.8463, 0.9464], ["O", 0.2855, 0.7775, 0.8665], ["O", 0.0604, 0.1715, 0.9111], ["O", 0.5233, 0.1615, 0.6527], ["O", 0.3364, 0.1796, 0.6073], ["Zn", 0.6826, 0.6808, 0.621], ["Zn", 0.7073, 0.3831, 0.7441], ["O", 0.6593, 0.339, 0.9626], ["O", 0.393, 0.2985, 0.9123], ["Zn", 0.8551, 0.9253, 0.7281], ["O", 0.9601, 0.1124, 0.7536], ["In", 0.8617, 0.9886, 0.7913], ["Zn", 0.4223, 0.2867, 0.7932], ["Zn", 0.9265, 0.4465, 0.793], ["O", 0.5829, 0.4786, 0.8092], ["O", 0.322, 0.5738, 0.8383], ["O", 0.6725, 0.3405, 0.6076], ["O", 0.7891, 0.7989, 0.6529], ["O", 0.3636, 0.8069, 0.6571], ["In", 0.7247, 0.9082, 0.883], ["Zn", 0.2046, 0.1436, 0.9311], ["In", 0.5517, 0.657, 0.8188], ["Zn", 0.8344, 0.9771, 0.6294], ["Zn", 0.3161, 0.9171, 0.8938], ["O", 0.3318, 0.3317, 0.6524], ["O", 0.4815, 0.5924, 0.69], ["In", 0.661, 0.3055, 0.6807], ["In", 0.817, 0.1867, 0.7344], ["O", 0.764, 0.7682, 0.803], ["O", 0.4781, 0.0036, 0.9169], ["Zn", 0.1304, 0.9421, 0.7632], ["O", 0.6676, 0.796, 0.74], ["O", 0.4479, 0.9526, 0.7991], ["Zn", 0.3174, 0.4773, 0.6259], ["Zn", 0.7192, 0.5988, 0.7804], ["In", 0.4795, 0.6173, 0.742], ["O", 0.1883, 0.5055, 0.6542], ["O", 0.2431, 0.2945, 0.792], ["O", 0.1601, 0.9821, 0.6575], ["O", 0.0581, 0.9237, 0.8493], ["O", 0.9094, 0.5831, 0.8428], ["O", 0.2779, 0.5166, 0.9028], ["Zn", 0.9876, 0.1753, 0.947], ["O", 0.9943, 0.9801, 0.6088], ["In", 0.5238, 0.8666, 0.9442], ["O", 0.0403, 0.9595, 0.7944], ["In", 0.2533, 0.7822, 0.7173], ["In", 0.5026, 0.3335, 0.6303], ["Zn", 0.3469, 0.9869, 0.6601], ["O", 0.2742, 0.1206, 0.7539], ["O", 0.3342, 0.6551, 0.6078], ["In", 0.362, 0.3596, 0.6944], ["O", 0.3327, 0.163, 0.9618], ["O", 0.5002, 0.9961, 0.607], ["In", 0.3296, 0.4998, 0.9428], ["O", 0.4904, 0.4901, 0.9615], ["Zn", 0.6624, 0.643, 0.6738], ["In", 0.1346, 0.6043, 0.8412], ["Zn", 0.2545, 0.4595, 0.8049], ["O", 0.4236, 0.6327, 0.7849], ["O", 0.8435, 0.8559, 0.9057], ["Zn", 0.0012, 0.8168, 0.6331], ["In", 0.0184, 0.8693, 0.8898], ["In", 0.9905, 0.3227, 0.6317], ["O", 0.8505, 0.6903, 0.9614], ["Zn", 0.9596, 0.5081, 0.682], ["O", 0.1983, 0.9757, 0.9115], ["O", 0.1263, 0.5308, 0.7985], ["O", 0.8029, 0.3555, 0.7115], ["In", 0.3396, 0.9654, 0.833], ["In", 0.6224, 0.1593, 0.8911], ["Zn", 0.5819, 0.9102, 0.7463], ["In", 0.1743, 0.2356, 0.7506], ["O", 0.0113, 0.4072, 0.8627], ["O", 0.7056, 0.0176, 0.7764], ["In", 0.1686, 0.6673, 0.631], ["O", 0.7968, 0.3213, 0.9091], ["O", 0.6775, 0.8436, 0.963], ["Zn", 0.8684, 0.225, 0.8425], ["In", 0.2937, 0.7451, 0.7837], ["Zn", 0.6511, 0.1621, 0.6228], ["In", 0.406, 0.6784, 0.8765], ["O", 0.5008, 0.0044, 0.9676], ["O", 0.2398, 0.2752, 0.8578], ["O", 0.5462, 0.797, 0.9065], ["O", 0.9509, 0.1298, 0.8236], ["In", 0.9519, 0.6683, 0.7416], ["Zn", 0.815, 0.3282, 0.9486], ["In", 0.0152, 0.6775, 0.9448], ["Zn", 0.4856, 0.834, 0.6228], ["O", 0.9081, 0.6169, 0.7847], ["Zn", 0.3494, 0.0059, 0.9485], ["O", 0.7688, 0.2978, 0.8188], ["Zn", 0.3621, 0.6438, 0.6723], ["O", 0.9846, 0.6692, 0.9025], ["O", 0.3544, 0.6798, 0.9613], ["In", 0.4373, 0.1302, 0.7332], ["O", 0.9994, 0.8732, 0.7267], ["O", 0.8229, 0.3175, 0.7647], ["O", 0.3458, 0.1536, 0.8232], ["O", 0.5041, 0.5115, 0.6094], ["O", 0.7309, 0.5676, 0.7419], ["O", 0.836, 0.6606, 0.6077], ["O", 0.9891, 0.4961, 0.9614], ["O", 0.185, 0.8381, 0.963], ["Zn", 0.9911, 0.1382, 0.6876], ["In", 0.1652, 0.143, 0.6317], ["Zn", 0.5051, 0.3356, 0.9453], ["O", 0.0055, 0.014, 0.9606], ["O", 0.3099, 0.9747, 0.7021], ["O", 0.5888, 0.0749, 0.7323], ["O", 0.6618, 0.4763, 0.6587], ["O", 0.8304, 0.1732, 0.9622], ["O", 0.9975, 0.6522, 0.6538], ["O", 0.158, 0.8222, 0.6089], ["In", 0.6352, 0.1487, 0.7895], ["O", 0.1662, 0.3316, 0.9619], ["In", 0.1315, 0.3327, 0.8846], ["O", 0.8209, 0.0534, 0.7053], ["Zn", 0.8382, 0.5057, 0.6294], ["O", 0.1757, 0.7833, 0.8161], ["Zn", 0.1346, 0.987, 0.6972], ["In", 0.8641, 0.4821, 0.8822], ["O", 0.3873, 0.7499, 0.7406], ["O", 0.8185, 0.1554, 0.6095], ["In", 0.9695, 0.7692, 0.8181], ["O", 0.64, 0.3633, 0.8683], ["O", 0.7379, 0.089, 0.8688], ["O", 0.0581, 0.6132, 0.7129], ["O", 0.431, 0.0806, 0.8681], ["In", 0.4118, 0.2628, 0.872], ["O", 0.1562, 0.3187, 0.6079], ["O", 0.9869, 0.1454, 0.65], ["O", 0.1614, 0.1793, 0.7049], ["O", 0.5493, 0.2593, 0.7693], ["O", 0.6579, 0.8391, 0.6088], ["In", 0.1411, 0.127, 0.8265], ["O", 0.0019, 0.4915, 0.6078]]}, "definitions": "The barrier for holes is the channel's valence edge less the insulator's, and that for electrons is the insulator's conduction edge less the channel's. By our own rule, the glass's valence edge passes over one filled level for every 20 anions, which in oxides usually puts it 0.2 to 0.7 eV under the highest, and with nitrogen can put it further. Its conduction edge passes over up to as many empty levels that are spread over fewer than ten atoms.", "run_times": ["r²SCAN and HSE06 on the channel's crystal (4 atoms): 11 s on 16 vCPUs (Intel Xeon).", "melt, quench and vibrations of the glass with PET-MAD, 6 runs (126 atoms): 2,170 to 3,081 s each on 4 vCPUs (AMD EPYC).", "r²SCAN relaxation of the glass in the DFT code, 6 runs (126 atoms): 197 to 872 s each on 16 vCPUs (AMD EPYC).", "levels of the glass in the DFT code, once with HSE06 and twice with dielectric-dependent PBE0, 6 runs (126 atoms): 428 to 896 s each on 16 vCPUs (AMD EPYC, Intel Xeon).", "melt and quench of the insulator on the channel with PET-MAD, 10 runs (312 atoms): 725 to 1,678 s each on 16 vCPUs (AMD EPYC, Intel Xeon).", "r²SCAN relaxation of the stack in the DFT code, 10 runs (402 atoms): 415 to 850 s each on 16 vCPUs (AMD EPYC, Intel Xeon)."]}